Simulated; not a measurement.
{"molecule": "SiCpH2", "what": "The cross section and rate for the ionisation of (cyclopentadienyl)dihydridosilicon by electrons, with its polarisability, in the gas", "formula": "C5H7Si", "ligands": {"Cp": "cyclopentadienyl"}, "about": "Each species is calculated as one molecule in vacuum, in its lowest form found. Molecules are chosen to fill series, and some have never been made.", "series": ["The ions of MCpH2, in the gas", "The ions of SiH2X, in the gas", "The ions of SiCpX2, in the gas", "The ions of SiCpHₙ, in the gas"], "method": {"structure": "The lowest form found of the neutral, a doublet, from starts that the learned potential OrbMol-v2 proposed. It was relaxed in ωB97X-D3(BJ), in PySCF.", "cross_section": "The binary-encounter-Bethe (BEB) model of Kim and Rudd (Phys. Rev. A 50, 3954), a formula with no fitted constant, on the binding and kinetic energies of Hartree–Fock orbitals from PySCF 2.15.1. Those are in def2-TZVP. The level with the largest share (88%) of the orbital that ωB97X-D3(BJ)'s ion lacks is moved to ωB97M-V's vertical ionisation energy, as is any that lies above that, and the others keep Hartree–Fock's energies, which are often too deep. The rates depend strongly on those levels, so they're rougher than the peak. It's the total over all the ions that a collision gives, but leaves out excitation followed by autoionisation. Orbitals of like energies are listed together. Atoms beyond Ne have that basis uncontracted, and SBKJC core potentials, after Huo and Kim (Chem. Phys. Lett. 319, 576). Ionisation from those cores is left out.", "on_G₀W₀'s_levels": "The same sum, on ωB97X-D3(BJ)'s orbitals in that basis, with their binding energies from PySCF's G₀W₀ (density-fitted, by analytic continuation), and with no level moved. Each estimates a band of the photoelectron spectrum, without spin–orbit coupling, though beyond about 20 eV a real band often breaks up into satellites. Levels that DFT puts deeper than 40 eV only keep DFT's energies, and are marked so. A level's make-up is Löwdin's, in the free atoms' orbitals. Each spin has levels of its own, which only roughly stand for the ion's multiplets.", "dipole_and_polarisability": "ωB97M-V without its VV10 term, in PySCF, with all electrons in x2c-TZVPPall and diffuse functions. The polarisability is the electronic part alone, from the dipole in small static fields."}, "checks_against_measurements": ["On 13 measured peak cross sections of main-group molecules (etchants, CO2 and halides of Si, Ga, Ge and Sn), BEB on Hartree–Fock's levels is off by a mean of 1.54 Å² (20.6%), and it misses the limits that were set beforehand (20% in values, 50% in their differences, and 85% of those with the right sign). Its mean signed error is -9.8%, and its largest is 3.71 Å². Its differences between related molecules are 38% off, and 10 of the 11 that are clearly not zero have the right sign. On those 13, BEB on G₀W₀'s levels is off by 22.7%, and misses the limits too. On 7 more (alcohols, oxides of nitrogen and C2H2), which are too few to judge, the two are off by 12.5% and 20.6%, or 16.1% and 19.5% with a rough value for SiMe4.", "The rates, and the cross sections away from the peak, aren't checked.", "On 240 measured photoelectron bands up to 20 eV, of 50 small closed-shell molecules with no metal (matched in order), G₀W₀ is off by a mean of 0.24 eV (1.6%) and at most 1.0 eV, which passes the limit of 3% that was set beforehand. On 58 measured first bands of closed shells, many with heavy atoms, G₀W₀ is off by a mean of 0.15 eV (1.3%) and at most 0.5 eV, which passes the limit of 3% that was set beforehand. Radicals' aren't checked.", "On 16 measured polarisabilities (of hydrides, halides, three metallocenes and OsO4), ωB97M-V is off by a mean of 0.31 Å³ (3.6%), which passes the limit of 6% that was set beforehand, as do its trends. It had no case like this one, so this counts as unchecked."], "vertical_ionisation_energy_eV": {"ωB97M-V": 7.54, "PBE0-D3(BJ)": 7.59, "r²SCAN-D4": 7.59, "B2GP-PLYP-D3(BJ)": 7.48, "CCSD(T)": 7.59}, "Hartree–Fock_orbitals_[binding_eV,kinetic_eV,electrons]": [[8.5, 21.9, 1, "moved to the ionisation energy"], [8.9, 29.3, 1], [9.1, 25.3, 1], [10.5, 27.1, 1], [10.9, 24.7, 1], [12.7, 16.6, 1], [13.0, 16.8, 1], [13.4, 28.9, 2], [14.0, 34.1, 2], [14.3, 35.9, 2], [15.2, 28.4, 2], [15.3, 34.3, 2], [18.0, 15.1, 1], [18.7, 20.0, 1], [19.0, 25.5, 1], [19.3, 21.2, 1], [20.0, 34.4, 2], [20.5, 33.9, 2], [25.9, 39.1, 2], [26.5, 41.6, 2], [31.5, 37.8, 2], [305.6, 435.9, 10]], "BEB_cross_section_Å²": {"8 eV": 0.074, "10 eV": 0.59, "12 eV": 1.42, "15 eV": 3.0, "20 eV": 6.19, "30 eV": 10.9, "50 eV": 14.5, "70 eV": 15.0, "100 eV": 14.4, "200 eV": 11.1, "500 eV": 6.39, "1000 eV": 3.84}, "its_peak": {"eV": 68, "Å²": 15.0}, "BEB_rate_coefficient_for_Maxwellian_electrons_m³_per_s": {"kT = 2 eV": {"value": 7.7e-16, "with_the_methods'_highest_and_lowest_ionisation_energies": [7.5e-16, 7.8e-16]}, "kT = 3 eV": {"value": 4.6e-15, "with_the_methods'_highest_and_lowest_ionisation_energies": [4.6e-15, 4.7e-15]}, "kT = 5 eV": {"value": 2.5e-14, "with_the_methods'_highest_and_lowest_ionisation_energies": [2.5e-14, 2.5e-14]}, "kT = 10 eV": {"value": 1.1e-13, "with_the_methods'_highest_and_lowest_ionisation_energies": [1.1e-13, 1.1e-13]}}, "on_G₀W₀'s_levels": {"G₀W₀_levels_[binding_eV,kinetic_eV,electrons,make-up]": [[7.9, 20.7, 1, "53% Si 3p, 32% C 2p"], [8.7, 30.1, 1, "96% C 2p"], [8.9, 27.4, 1, "80% C 2p"], [10.1, 27.7, 1, "77% C 2p"], [10.4, 26.0, 1, "69% C 2p"], [12.2, 17.5, 1, "57% H 1s, 32% Si 3p"], [12.4, 18.3, 1, "56% H 1s, 30% Si 3p"], [12.5, 30.7, 2, "71% C 2p"], [13.1, 35.5, 4, "75% C 2p"], [14.0, 35.9, 2, "70% C 2p, 26% H 1s"], [14.1, 26.7, 2, "60% C 2p, 24% H 1s"], [16.7, 17.2, 1, "36% C 2p, 31% H 1s"], [17.1, 21.8, 1, "45% C 2p, 31% H 1s"], [17.4, 24.1, 2, "50% C 2p, 28% H 1s"], [17.9, 35.3, 2, "50% C 2p, 23% C 2s"], [18.3, 32.9, 2, "42% C 2p, 24% C 2s"], [22.6, 40.8, 4, "54% C 2s, 29% C 2p"], [26.7, 38.3, 2, "66% C 2s, 22% C 2p"], [279.7, 435.4, 10, "99% C 1s", "DFT's"]], "BEB_cross_section_Å²": {"8 eV": 0.0188, "10 eV": 0.56, "12 eV": 1.47, "15 eV": 3.53, "20 eV": 7.25, "30 eV": 12.5, "50 eV": 16.2, "70 eV": 16.7, "100 eV": 15.9, "200 eV": 12.2, "500 eV": 6.97, "1000 eV": 4.18}, "its_peak": {"eV": 66, "Å²": 16.7}, "BEB_rate_coefficient_for_Maxwellian_electrons_m³_per_s": {"kT = 2 eV": 8e-16, "kT = 3 eV": 5.1e-15, "kT = 5 eV": 2.8e-14, "kT = 10 eV": 1.3e-13}, "agreement": "Its first level, at 7.87 eV, is 4% above ωB97M-V's vertical ionisation energy. Its peak is 11% above that on Hartree–Fock's levels, and its rate at kT = 3 eV is 10% above theirs."}, "in_ωB97M-V": {"dipole_moment_D": 0.45, "mean_polarisability_Å³": 13.5}, "atoms_in_ωB97X-D3(BJ)_Å": "Si 0.000 0.000 0.000; C 1.109 3.184 -0.802; C 1.244 1.975 -1.410; C 1.610 0.959 -0.383; C 1.786 1.754 0.865; C 1.443 3.048 0.609; H 0.792 4.112 -1.282; H 1.062 1.745 -2.462; H 2.394 0.231 -0.639; H 2.095 1.332 1.823; H 1.416 3.859 1.340; H 0.229 -0.964 1.120; H -1.063 0.977 0.363", "run_times": ["ωB97X-D3(BJ) relaxations of a neutral species, with its vibrations, and its single points in four functionals and with spin–orbit coupling, and its ions at that structure, its Hartree–Fock orbitals and its dipole in small fields, in PySCF (13 atoms): 755 s on 4 vCPUs (AMD EPYC).", "ωB97X-D3(BJ) single points of a neutral and its cation, with the neutral's Hartree–Fock orbitals and G0W0 levels, in PySCF (13 atoms): 111 s on 4 vCPUs (Intel Xeon)."]}